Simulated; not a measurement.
{"formula": "SnBSe3", "space_group": "P1", "property": "spin–orbit splittings at the band edges", "method": {"name": "r²SCAN with spin–orbit coupling", "program": "dft", "known_error": "In our tests on 11 semiconductors with no atom heavier than tellurium, r²SCAN's split-off energies were typically 5% under the measured ones (in Carrier and Wei, arXiv:cond-mat/0403409), while its gaps are usually too narrow, and its spin splittings have had only one test against measurement (Sakano et al., arXiv:1205.3005)."}, "notes": ["The bands, and so the gap, were made self-consistent with spin–orbit coupling, with no atom moved.", "Coordinates of k are in the reciprocal axes of the conventional cell."], "caution": "The crystal's structure or ground state is in some doubt; see the notes after the results.", "structure": {"cell": {"a": 6.45, "b": 6.725, "c": 6.816, "alpha": 97.11, "beta": 115.79, "gamma": 105.38}, "sites": [["Sn", "1a", 0, 0, 0], ["Sn", "1a", 0.4693, 0.5742, 0.3275], ["B", "1a", 0.3356, 0.3229, 0.8059], ["B", "1a", 0.8563, 0.3913, 0.7719], ["Se", "1a", 0.0042, 0.6631, 0.6865], ["Se", "1a", 0.4182, 0.654, 0.8976], ["Se", "1a", 0.4679, 0.2164, 0.0933], ["Se", "1a", 0.4722, 0.2446, 0.5972], ["Se", "1a", 0.9563, 0.1648, 0.6336], ["Se", "1a", 0.9803, 0.4548, 0.1128]], "relaxed_in": "r²SCAN+rVV10", "starting_structure": "a calculated one from the Alexandria database"}, "values": {"r²SCAN_gap_without_the_coupling_eV": 0.92, "r²SCAN_gap_with_the_coupling_eV": 0.88, "valence_top_at": "near k = (0.02, 0.44, −0.06)", "conduction_bottom_at": "near k = (0.47, 0.18, −0.11)", "valence_spin_splitting_meV": 25, "valence_spin_splitting_coefficient_α_eV_Å": 0.37, "conduction_spin_splitting_meV": 40}, "ground_state": {"method": "r²SCAN+rVV10", "program": "dft", "energy_above_hull_meV_per_atom": 121, "magnetic_order": "none"}, "notes_on_the_results": {"notes": ["Without the coupling, neither edge is a threefold level that lies clear of the other bands, so no split-off energy is given.", "Spins at the valence edge: the band's two branches lie 25 meV apart. The edge lies 0.093 Å⁻¹ from the zone-boundary point k = (0, 0.5, 0), where time reversal makes them meet, and 8.2 meV higher than the band there. Near that point they part by 2αk, with a linear coefficient α of 0.37 eV Å roughly along [2 1 1], 0.12 roughly along [1 −3 2], and next to nothing at right angles to both. The edge's offset is partly in a direction with less splitting, and parts the levels only as 0.037 Å⁻¹ would at the largest α. The spins mix Rashba's pattern with Dresselhaus's. Their component along any one axis makes up at most 89% of their squared length, with each direction of k weighted by its splitting squared. Rashba's pattern makes up 61% of the spins' squared length, with the same weights.", "Spins at the conduction edge: the band's two branches lie 40 meV apart. The edge lies 0.189 Å⁻¹ from the zone-boundary point k = (0.5, 0, 0), where time reversal makes them meet, and 40 meV lower than the band there. The mean of the two branches is lower at the edge too, and without the coupling the edge already lies 0.17 Å⁻¹ from that point. So it has been moved by something besides the splitting, and no linear coefficient describes it. Close to that point the band's branches part by 2αk, with α of 0.22 eV Å roughly along [1 0 1], 0.08 roughly along [2 3 −1], and next to nothing at right angles to both, which doesn't count as the edge's.", "The remaining notes are on the crystal's structure and ground state.", "At its size, the gap in r²SCAN+rVV10 is typically 20 to 40% too narrow, by our tests, and can be under half the real one."]}, "run_times": {"this_property": ["r²SCAN single point (10 atoms, 48 k-points): 15 s on 4 vCPUs (AMD EPYC).", "r²SCAN single point (10 atoms, 180 k-points): 14 s on 16 vCPUs (AMD EPYC).", "r²SCAN single point with band energies, 3 runs (10 atoms, 100 k-points): from 9 s (bands at 30 k-points) to 31 s (bands at 302 k-points) on 16 vCPUs (AMD EPYC), summing to 55 s.", "r²SCAN+SOC single point with band energies (10 atoms, 72 k-points, with a search for the band edges over many further k-points): 56 s on 16 vCPUs (AMD EPYC).", "Together these used 34 vCPU-minutes."]}}